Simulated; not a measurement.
{"series": "A metal's adatom takes a ligand from the terrace and desorbs (the metal and its face: Au on Au(111); the atoms of that element that it already has: 1; its other ligands, which are O atoms: 0; the atoms of that element on the cell's terrace: 4)", "what_changes": "the element that it takes", "about": "These values are gathered from the members' own records, and the series may have further members that aren't given here. A pair of members is compared in the methods that have both. The methods disagree on it if two put it in opposite orders, each by more than any stated margin, and it's otherwise too close to tell if one is within that margin. Signs are counted likewise. A percentage is null where the mean size is within the margin. Agreement between methods doesn't show that they're right.", "quantities": [{"quantity": "the barrier to the ligand's uptake, from the lowest earlier minimum, in eV", "methods_and_checks": ["Plane-wave PAW DFT on slabs in the DFT code, with no zero-point terms. A learned potential proposed the structures, r²SCAN+rVV10 converged them, and any other method is a single point on those. This sort of step hasn't been checked against measurements. In a related check of 14 measured bonds of H, O, Cl and I atoms to metals, r²SCAN+rVV10 overbound by a mean 12% (28% in the four with a halogen), where RPBE erred by 5%. RPBE has no dispersion term, so can put a state that dispersion binds, as it does a large adsorbed molecule, far too high. The methods' agreement is therefore also counted without it. Each member's path starts from just one arrangement. So a difference of several tenths of an eV, or as much as a barrier itself, may only reflect the side from which the ligand comes, or a missed path."], "members": [{"member": "F", "note": "Its own record lists a doubt.", "r²SCAN+rVV10": 0.29, "rev-vdW-DF2": 0.27, "RPBE": 0.3}, {"member": "Cl", "note": "Its own record lists a doubt. Its saddle is very loose, or another motion's. At the barrier's saddle another adsorbed Cl moves most. The new bond forms over another saddle than the barrier's, which r²SCAN+rVV10 puts at +0.08 eV from the surface before the step.", "r²SCAN+rVV10": 0.12, "rev-vdW-DF2": 0.13, "RPBE": 0.33}, {"member": "Br", "note": "Its own record lists a doubt.", "r²SCAN+rVV10": 0.03, "rev-vdW-DF2": 0.02, "RPBE": 0.02}], "agreement": {"margin": 0.03, "all methods but RPBE": {"on_each_member's_sign": {"agree": 2, "disagree": 0, "too_close_to_tell": 1}, "on_each_pair's_order": {"agree": 3, "disagree": 0}}, "all methods": {"on_each_member's_sign": {"agree": 2, "disagree": 0, "too_close_to_tell": 1}, "on_each_pair's_order": {"agree": 2, "disagree": 0, "too_close_to_tell": 1}}, "rev-vdW-DF2 against r²SCAN+rVV10": {"on_each_member's_sign": {"agree": 2, "disagree": 0, "too_close_to_tell": 1}, "on_each_pair's_order": {"agree": 3, "disagree": 0}, "mean_difference": -0.00667, "mean_absolute_difference_as_percent_of_the_mean_size": 9.1, "mean_absolute_difference_in_changes_between_members_as_percent_of_their_mean_size": 11.5}, "RPBE against r²SCAN+rVV10": {"on_each_member's_sign": {"agree": 2, "disagree": 0, "too_close_to_tell": 1}, "on_each_pair's_order": {"agree": 2, "disagree": 0, "too_close_to_tell": 1}, "mean_difference": 0.07, "mean_absolute_difference_as_percent_of_the_mean_size": 52.3, "mean_absolute_difference_in_changes_between_members_as_percent_of_their_mean_size": 84.6}}}, {"quantity": "the reaction energy of the ligand's uptake, to the lowest adsorbed product found, in eV", "methods_and_checks": ["Plane-wave PAW DFT on slabs in the DFT code, with no zero-point terms. A learned potential proposed the structures, r²SCAN+rVV10 converged them, and any other method is a single point on those. This sort of step hasn't been checked against measurements. In a related check of 14 measured bonds of H, O, Cl and I atoms to metals, r²SCAN+rVV10 overbound by a mean 12% (28% in the four with a halogen), where RPBE erred by 5%. RPBE has no dispersion term, so can put a state that dispersion binds, as it does a large adsorbed molecule, far too high. The methods' agreement is therefore also counted without it."], "members": [{"member": "F", "note": "Its own record lists a doubt.", "r²SCAN+rVV10": -0.64, "rev-vdW-DF2": -0.62, "RPBE": -0.61}, {"member": "Cl", "note": "Its own record lists a doubt.", "r²SCAN+rVV10": -0.6, "rev-vdW-DF2": -0.59, "RPBE": -0.47}, {"member": "Br", "note": "Its own record lists a doubt.", "r²SCAN+rVV10": -0.5, "rev-vdW-DF2": -0.5}]}, {"quantity": "the desorption energy of the lowest adsorbed product found, in eV", "methods_and_checks": ["Plane-wave PAW DFT on slabs in the DFT code, with no zero-point terms. A learned potential proposed the structures, r²SCAN+rVV10 converged them, and any other method is a single point on those. This sort of step hasn't been checked against measurements. In a related check of 14 measured bonds of H, O, Cl and I atoms to metals, r²SCAN+rVV10 overbound by a mean 12% (28% in the four with a halogen), where RPBE erred by 5%. RPBE has no dispersion term, so can put a state that dispersion binds, as it does a large adsorbed molecule, far too high. The methods' agreement is therefore also counted without it."], "members": [{"member": "F", "note": "Its own record lists a doubt.", "r²SCAN+rVV10": 2.78, "rev-vdW-DF2": 2.31, "RPBE": 1.34}, {"member": "Cl", "note": "Its own record lists a doubt.", "r²SCAN+rVV10": 2.93, "rev-vdW-DF2": 2.47, "RPBE": 1.14}, {"member": "Br", "note": "Its own record lists a doubt.", "r²SCAN+rVV10": 3.03, "rev-vdW-DF2": 2.5, "RPBE": 1.03}], "agreement": {"margin": 0.03, "all methods but RPBE": {"on_each_member's_sign": {"agree": 3, "disagree": 0}, "on_each_pair's_order": {"agree": 2, "disagree": 0, "too_close_to_tell": 1}}, "all methods": {"on_each_member's_sign": {"agree": 3, "disagree": 0}, "on_each_pair's_order": {"agree": 0, "disagree": 3}}, "rev-vdW-DF2 against r²SCAN+rVV10": {"on_each_member's_sign": {"agree": 3, "disagree": 0}, "on_each_pair's_order": {"agree": 2, "disagree": 0, "too_close_to_tell": 1}, "mean_difference": -0.487, "mean_absolute_difference_as_percent_of_the_mean_size": 16.7, "mean_absolute_difference_in_changes_between_members_as_percent_of_their_mean_size": 28.0}, "RPBE against r²SCAN+rVV10": {"on_each_member's_sign": {"agree": 3, "disagree": 0}, "on_each_pair's_order": {"agree": 0, "disagree": 3}, "mean_difference": -1.74, "mean_absolute_difference_as_percent_of_the_mean_size": 59.8, "mean_absolute_difference_in_changes_between_members_as_percent_of_their_mean_size": 224.0}}}, {"quantity": "the reaction energy, to the product in the gas, in eV", "methods_and_checks": ["Plane-wave PAW DFT on slabs in the DFT code, with no zero-point terms. A learned potential proposed the structures, r²SCAN+rVV10 converged them, and any other method is a single point on those. This sort of step hasn't been checked against measurements. In a related check of 14 measured bonds of H, O, Cl and I atoms to metals, r²SCAN+rVV10 overbound by a mean 12% (28% in the four with a halogen), where RPBE erred by 5%. RPBE has no dispersion term, so can put a state that dispersion binds, as it does a large adsorbed molecule, far too high. The methods' agreement is therefore also counted without it."], "members": [{"member": "F", "note": "Its own record lists a doubt.", "r²SCAN+rVV10": 2.15, "rev-vdW-DF2": 1.69, "RPBE": 0.73}, {"member": "Cl", "note": "Its own record lists a doubt.", "r²SCAN+rVV10": 2.33, "rev-vdW-DF2": 1.88, "RPBE": 0.67}, {"member": "Br", "note": "Its own record lists a doubt.", "r²SCAN+rVV10": 2.53, "rev-vdW-DF2": 1.99, "RPBE": 0.4}], "agreement": {"margin": 0.03, "all methods but RPBE": {"on_each_member's_sign": {"agree": 3, "disagree": 0}, "on_each_pair's_order": {"agree": 3, "disagree": 0}}, "all methods": {"on_each_member's_sign": {"agree": 3, "disagree": 0}, "on_each_pair's_order": {"agree": 0, "disagree": 3}}, "rev-vdW-DF2 against r²SCAN+rVV10": {"on_each_member's_sign": {"agree": 3, "disagree": 0}, "on_each_pair's_order": {"agree": 3, "disagree": 0}, "mean_difference": -0.483, "mean_absolute_difference_as_percent_of_the_mean_size": 20.7, "mean_absolute_difference_in_changes_between_members_as_percent_of_their_mean_size": 23.7}, "RPBE against r²SCAN+rVV10": {"on_each_member's_sign": {"agree": 3, "disagree": 0}, "on_each_pair's_order": {"agree": 0, "disagree": 3}, "mean_difference": -1.74, "mean_absolute_difference_as_percent_of_the_mean_size": 74.3, "mean_absolute_difference_in_changes_between_members_as_percent_of_their_mean_size": 186.8}}}]}